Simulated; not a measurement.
{"formula": "Tl3Tm2ScS6", "space_group": "C2/m", "property": "relaxed structure and formation energy", "method": {"name": "r²SCAN", "program": "our DFT code", "known_error": "On compounds of trivalent lanthanides with 4f in the core in our tests, it missed measured volumes by 1.5% and five formation enthalpies by 0.1 eV per atom on average. Its competing phases and elements may have used any of our builds. Put on one zero, their energies agreed within 0.13 meV per atom in nine of ten, but about one magnetic run in fifty ended in another state."}, "notes": ["A learned potential took the relaxation's first steps, and DFT finished it. No distortion of lower symmetry was looked for, except any that an order of spins or orbitals brings, so the crystal may be unstable against one.", "The values with spin–orbit coupling rest on a further run, with no atom moved. All the others leave it out. In our tests on six compounds, our DFT code and VASP differed by 0.01 eV per atom on average in the coupling's effect on the formation energy.", "The hull is built from a list of measured and predicted phases of these elements, in the same method. Most of those were relaxed by a learned potential and then loosely by DFT, which in a few left the potential's cell as it was.", "A label such as Tl1 counts that element's sites, in the structure's order.", "Our list of phases has no other structure of this formula, so none was compared.", "Tm is calculated as trivalent, with its 4f electrons held in the core, so their moment and levels are left out. Its PAW file is pslibrary's, regenerated with an added f projector that was set by agreement with VASP.", "Holding 4f in the core leaves false steps in formation energy from one lanthanide to the next. The energy above the hull mostly cancels these steps. A frozen 4f shell overstates the lanthanides' contraction. In our r²SCAN tests against measured cells, insulators' volumes were typically 2% too large with Pr or Nd and 1 to 2% too small with Dy to Tm, against 0.5% too large with Y, La or Lu. Tm's empty 4f level may really lie below the conduction band, and narrow the gap.", "The gap in r²SCAN is typically 20 to 30% too narrow, by our tests.", "With spin–orbit coupling a gap in r²SCAN is usually too narrow, so it needn't be nearer the real one than the gap without.", "Its values with spin–orbit coupling are our DFT code's without it, plus the changes that VASP finds in r²SCAN, since our DFT code can't add it with our PAW files that hold 4f electrons in the core."], "values": {"formation_energy_eV_per_atom": -1.684, "energy_above_hull_meV_per_atom": 4, "band_gap_eV": 1.41, "gap_is_direct": false, "least_direct_gap_eV": 1.96, "density_g_per_cm3": 6.66, "volume_Å3_per_atom": 24.68, "magnetic_order_without_4f_moments": "none", "formation_energy_with_spin_orbit_eV_per_atom": -1.65, "band_gap_with_spin_orbit_eV": 1.3, "least_direct_gap_with_spin_orbit_eV": 1.76, "dimensions_of_bonding": 3, "is_polar": false, "nearest_neighbours_Å": {"Sc–S": 2.62, "Tm–S": 2.7, "Tl–S": 3.2}, "neighbours": {"Tl1": "6 S (4 at 3.20 and 2 at 3.26 Å)", "Tl2": "6 S (4 at 3.20 and 2 at 3.26 Å)", "Tm": "6 S (4 at 2.70 and 2 at 2.71 Å) [TmS₆ octahedron, angles 84 to 94°]", "Sc": "6 S (4 at 2.62 and 2 at 2.63 Å) [ScS₆ octahedron]", "S1": "1 Sc at 2.63 Å, 2 Tm at 2.71 Å and 3 Tl (2 at 3.20 and 1 at 3.26 Å)", "S2": "1 Sc at 2.62 Å, 2 Tm at 2.70 Å and 3 Tl (2 at 3.20 and 1 at 3.26 Å)"}, "shortest_distances_of_other_pairs_Å": {"Tl–Tl": 3.88, "Tm–Tm": 3.9, "Tm–Sc": 3.9}, "lowest_mixture_of_other_formulas": [{"formula": "TlTmS2", "space_group": "R-3m", "share_of_atoms": 0.667, "formation_energy_eV_per_atom": -1.736, "structure_is_from": "the Materials Project"}, {"formula": "TlScS2", "space_group": "P6_3/mmc", "share_of_atoms": 0.333, "formation_energy_eV_per_atom": -1.594, "structure_is_from": "the Materials Project"}], "energy_above_that_mixture_meV_per_atom": 4}, "structure": {"cell": {"a": 6.756, "b": 11.699, "c": 7.828, "beta": 106.75}, "sites": [["Tl", "2a", 0, 0, 0], ["Tl", "4g", 0, 0.3317, 0], ["Tm", "4h", 0, 0.1666, 0.5], ["Sc", "2d", 0, 0.5, 0.5], ["S", "4i", 0.2405, 0, 0.6945], ["S", "8j", 0.2262, 0.338, 0.6922]], "relaxed_in": "r²SCAN", "before_relaxation": {"source": "a calculated one from the Alexandria database", "space_group": "C2/m", "cell": {"a": 6.793, "b": 11.76, "c": 7.844, "beta": 106.77}, "sites": [["Tl", "2a", 0, 0, 0], ["Tl", "4g", 0, 0.3317, 0], ["Tm", "4h", 0, 0.1666, 0.5], ["Sc", "2d", 0, 0.5, 0.5], ["S", "4i", 0.2407, 0, 0.6944], ["S", "8j", 0.226, 0.3382, 0.6922]]}}, "notes_on_the_results": {"notes": ["Through its 6 S, each Tl shares edges with 6 Tl, 4 Tm and 2 Sc, and corners with 4 Tm and 2 Sc. Through its 6 S, Tm shares edges with 6 Tl, 3 Tm and 3 Sc, and corners with 6 Tl. Through its 6 S, Sc shares edges with 6 Tl and 6 Tm, and corners with 6 Tl.", "The formation energy is relative to hcp Tl, hcp Tm (taken without spin, though weak 5d moments would lower that metal by about 25 meV per atom in r²SCAN with 4f frozen), hcp Sc (ferromagnetic in r²SCAN, unlike the real metal; the moments lower that metal by about 40 meV per Sc atom) and orthorhombic S₈.", "No moments survive from a start with parallel spins.", "The band gap is indirect, from the zone-boundary point k = (0, 0, 0.5) to the zone-boundary point k = (0, 1, 0). The least direct gap lies at the zone-boundary point k = (0, 0, 0.5). Here k is in the reciprocal axes of the conventional cell.", "In VASP's r²SCAN, the gap with spin–orbit coupling is 1.30 eV, against 1.41 eV without it. Its band edges weren't searched for again with spin–orbit coupling, so its gap with that may be too wide."]}, "run_times": {"relaxation_and_ground_state": ["The learned potential PET-OMat, first guess at the structure, which DFT may not use (12 atoms): 8 s on 4 vCPUs (Intel Xeon).", "Our DFT code, r²SCAN single point (12 atoms, 32 k-points, spin-polarised): 26 s on 4 vCPUs (Intel Xeon).", "Our DFT code, r²SCAN relaxation (12 atoms, 32 k-points, 6 steps): 27 s on 4 vCPUs (Intel Xeon).", "Our DFT code, r²SCAN relaxation (12 atoms, 180 k-points, 2 steps): 11 s on 16 vCPUs (Intel Xeon).", "Our DFT code, r²SCAN single point with band energies (12 atoms, 32 k-points, bands at 76 k-points): 23 s on 16 vCPUs (Intel Xeon).", "Our DFT code, r²SCAN single point with band energies (12 atoms, 32 k-points, bands at 45 k-points): 26 s on 4 vCPUs (Intel Xeon)."]}}